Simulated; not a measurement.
{"formula": "Rb2YbMgSb2", "space_group": "P-4m2", "property": "Mössbauer parameters", "of": {"nucleus": "121Sb"}, "method": {"name": "r²SCAN+rVV10", "program": "dft", "known_error": "In our tests its isomer shifts missed 16 measured ones by 0.5 mm/s on average, and its quadrupole couplings missed 83 measured ones of various elements, three of them Sb's, by 10% in the median."}, "notes": ["The parameters are for atoms at rest. Velocities are for the γ ray of 37.13 keV. The coupling is eQVzz, for the ground level's tabulated quadrupole moment Q of −543 mb (Stone, IAEA, INDC(NDS)-0833, 2021).", "The isomer shift is against InSb, from the density at the nucleus by a straight line that is fitted to the measured shifts of 16 sites. In our tests that line put InSb itself at +0.47 mm/s, and not at zero. How well it ranks similar crystals hasn't been tested.", "Spin–orbit coupling is left out, which can move the gradients at and beside Yb and Sb. In our tests it moved some heavy elements' by next to nothing, and Bi's in Bi₂Se₃ by over half.", "The remaining notes are on the crystal's structure and ground state.", "r²SCAN binds trivalent Yb too weakly, by about 0.6 eV for each Yb atom beyond its usual error, and divalent YbCl₂ by 0.4, in our tests against measurement.", "r²SCAN puts ytterbium's filled 4f states too high, so the real gap may be much wider than r²SCAN's.", "The ground state's two gaps alone don't show whether spin–orbit coupling has inverted the bands.", "With spin–orbit coupling a gap in r²SCAN+rVV10 is usually too narrow, unless the bands are inverted, so it needn't be nearer the real one than the gap without."], "structure": {"cell": {"a": 5.053, "c": 8.525}, "sites": [["Rb", "2g", 0, 0.5, 0.3593], ["Yb", "1a", 0, 0, 0], ["Mg", "1b", 0.5, 0.5, 0], ["Sb", "2g", 0, 0.5, 0.8039]], "relaxed_in": "r²SCAN+rVV10", "starting_structure": "a calculated one from the Open Quantum Materials Database"}, "values": {"sites": {"Sb": {"isomer_shift_mm_per_s": 1.15, "quadrupole_coupling_mm_per_s": 7.7, "Vzz_1e21_V_per_m2": -17.6, "asymmetry": 0.67, "Vzz_axis": "at right angles to c"}}}, "ground_state": {"method": "r²SCAN+rVV10", "program": "dft", "energy_above_hull_meV_per_atom": 0, "magnetic_order": "none"}, "notes_on_the_results": {"notes": ["By Löwdin's projections, Sb's valence shell holds 1.61 s and 4.43 p electrons, of which the p orbital along the axis of Vzz holds 1.54 electrons, and the two across it 1.45 each on average. These counts move charge from anions to cations, so they compare only between sites with like neighbours, and to about 0.03 electron. In our tests an imbalance of under 0.2 electron followed the gradient poorly. In a few test crystals an s electron was worth about −19 mm/s of shift, and a p electron +1."]}, "run_times": {"this_property": ["r²SCAN+rVV10 single point with electric field gradients (6 atoms, 192 k-points): 34 s on 4 vCPUs (Intel Xeon).", "r²SCAN+rVV10 single point (6 atoms, 192 k-points): 36 s on 4 vCPUs (Intel Xeon).", "Together these used 4.7 vCPU-minutes."]}}